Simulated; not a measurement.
{"material": "amorphous Ge₀.₉Al₀.₁O₁.₉₅ on GaN", "family": "amorphous insulators on GaN and silicon carbide", "design": {"channel": "GaN", "host": "Ge", "guest": "Al", "share": 0.1, "nitrogen": 0}, "what": "one periodic stack of amorphous Ge₀.₉Al₀.₁O₁.₉₅ and GaN(0001), with two interfaces", "formula": "Al4Ga120Ge36H18N120O87", "method": "Quenched from the melt with the learned potential PET-MAD, and partly relaxed in r²SCAN with the channel's inner planes held. The barriers use this stack's line-up, HSE06 edges for the channel, and dielectric-dependent PBE0 edges for the vibrating glass. The channel is two mirrored halves, whose backs are capped with hydrogen and face each other across a gap.", "check_against_measurements": {"summary": "Barriers for holes were compared with 18 photoemission values from three groups, mostly of simple oxides on GaN. A change of insulator within one group's values was 0.63 eV off, against 1.03 eV for predicting no change, but among the metal oxides alone it was hardly better than predicting no change. Barriers for electrons failed the same check (1.6 eV off, no better than no change), and oxynitrides, the interface's own dipole and the other properties are unchecked.", "properties": {"barrier for holes": {"bar": "missed, with an error in a change of 0.63 eV, where 0.5 was allowed and predicting no change gives 1.03", "least_change_taken_as_resolved": "0.65 eV"}}, "failed": {"barrier for electrons": "an error in a change of 1.63 eV, against a bar of 0.50 and 1.60 for predicting no change"}}, "known_limit": "Against 12 measured cases on GaN and SiC, ten of this method's conduction edges were within about 0.8 eV, as often high as low. MgO's was about 3 eV too low, and that of an oxide of Al and Ti 1.5 eV too high. So a change in the barrier for electrons between insulators was no better than predicting none.", "caveats": ["By our own rule, a cell is partly crystallised if its cations' strongest Bragg peak is over half a perfect crystal's. Glassy ones have 0.15 to 0.4 of it, and some lie between.", "The hybrid's gaps of these glasses can miss those of real films by about 2 eV either way. Silica's is 9.9 eV against a measured 8.9 (Afanas'ev and Stesmans, 2000), and MgO's barriers on GaN are 2.3 eV for holes and 0.1 for electrons, against a measured 1.2 and 2.8 (Supardan and colleagues, 2019)."], "quench_ps": 13.8, "partly_crystallised": false, "strongest_bragg_peak_of_the_cations": 0.203, "barriers_ev": {"electrons": 1.137, "holes": 2.463}, "r2scan_gap_at_one_k_point_ev": 1.745, "largest_force_left_ev_angstrom": 0.173, "structure_from_learned_potential": {"lattice_angstrom": [[9.567, 5.524, 0.0], [-9.567, 5.524, 0.0], [0.0, 0.0, 47.34]], "sites_fractional": [["Ga", 0.0226, 0.5074, 0.5913], ["Ga", 0.1684, 0.8327, 0.5912], ["Ga", 0.0045, 0.0053, 0.5941], ["Ga", 0.1687, 0.3349, 0.5962], ["Ga", 0.3312, 0.6672, 0.5945], ["Ga", 0.3375, 0.171, 0.5905], ["Ga", 0.4985, 0.5018, 0.5941], ["Ga", 0.6708, 0.8369, 0.5918], ["Ga", 0.5039, 0.0097, 0.5926], ["Ga", 0.6752, 0.3454, 0.5939], ["Ga", 0.8444, 0.6738, 0.5915], ["Ga", 0.8319, 0.1692, 0.5924], ["N", 0.1765, 0.676, 0.5759], ["N", 0.3355, 0.0018, 0.5789], ["N", 0.1685, 0.1696, 0.5793], ["N", 0.3329, 0.5015, 0.5797], ["N", 0.5058, 0.8406, 0.5798], ["N", 0.5066, 0.3403, 0.5794], ["N", 0.6705, 0.6673, 0.58], ["N", 0.8376, 0.003, 0.5795], ["N", 0.6689, 0.1765, 0.5788], ["N", 0.8481, 0.5071, 0.5802], ["N", 0.0052, 0.842, 0.5788], ["N", 0.002, 0.3315, 0.5795], ["Ga", 0.1683, 0.6678, 0.5365], ["Ga", 0.3336, 0.9996, 0.5378], ["Ga", 0.166, 0.1673, 0.5384], ["Ga", 0.3324, 0.4999, 0.5388], ["Ga", 0.4999, 0.8338, 0.5384], ["Ga", 0.5014, 0.335, 0.5382], ["Ga", 0.6663, 0.666, 0.5383], ["Ga", 0.8343, 0.0004, 0.5382], ["Ga", 0.6669, 0.1681, 0.538], ["Ga", 0.8357, 0.5006, 0.5384], ["Ga", 0.0011, 0.8352, 0.5378], ["Ga", 0.0009, 0.3328, 0.5384], ["N", 0.0, 0.5, 0.5243], ["N", 0.1667, 0.8333, 0.5243], ["N", 0.0, 0.0, 0.5243], ["N", 0.1667, 0.3333, 0.5243], ["N", 0.3333, 0.6667, 0.5243], ["N", 0.3333, 0.1667, 0.5243], ["N", 0.5, 0.5, 0.5243], ["N", 0.6667, 0.8333, 0.5243], ["N", 0.5, 0.0, 0.5243], ["N", 0.6667, 0.3333, 0.5243], ["N", 0.8333, 0.6667, 0.5243], ["N", 0.8333, 0.1667, 0.5243], ["Ga", 0.0, 0.5, 0.483], ["Ga", 0.1667, 0.8333, 0.483], ["Ga", 0.0, 0.0, 0.483], ["Ga", 0.1667, 0.3333, 0.483], ["Ga", 0.3333, 0.6667, 0.483], ["Ga", 0.3333, 0.1667, 0.483], ["Ga", 0.5, 0.5, 0.483], ["Ga", 0.6667, 0.8333, 0.483], ["Ga", 0.5, 0.0, 0.483], ["Ga", 0.6667, 0.3333, 0.483], ["Ga", 0.8333, 0.6667, 0.483], ["Ga", 0.8333, 0.1667, 0.483], ["N", 0.1667, 0.6667, 0.4694], ["N", 0.3333, 1.0, 0.4694], ["N", 0.1667, 0.1667, 0.4694], ["N", 0.3333, 0.5, 0.4694], ["N", 0.5, 0.8333, 0.4694], ["N", 0.5, 0.3333, 0.4694], ["N", 0.6667, 0.6667, 0.4694], ["N", 0.8333, 1.0, 0.4694], ["N", 0.6667, 0.1667, 0.4694], ["N", 0.8333, 0.5, 0.4694], ["N", 0.0, 0.8333, 0.4694], ["N", 1.0, 0.3333, 0.4694], ["Ga", 0.1667, 0.6667, 0.4281], ["Ga", 0.3333, 1.0, 0.4281], ["Ga", 0.1667, 0.1667, 0.4281], ["Ga", 0.3333, 0.5, 0.4281], ["Ga", 0.5, 0.8333, 0.4281], ["Ga", 0.5, 0.3333, 0.4281], ["Ga", 0.6667, 0.6667, 0.4281], ["Ga", 0.8333, 1.0, 0.4281], ["Ga", 0.6667, 0.1667, 0.4281], ["Ga", 0.8333, 0.5, 0.4281], ["Ga", 0.0, 0.8333, 0.4281], ["Ga", 1.0, 0.3333, 0.4281], ["N", 0.0, 0.5, 0.4146], ["N", 0.1667, 0.8333, 0.4146], ["N", 0.0, 0.0, 0.4146], ["N", 0.1667, 0.3333, 0.4146], ["N", 0.3333, 0.6667, 0.4146], ["N", 0.3333, 0.1667, 0.4146], ["N", 0.5, 0.5, 0.4146], ["N", 0.6667, 0.8333, 0.4146], ["N", 0.5, 0.0, 0.4146], ["N", 0.6667, 0.3333, 0.4146], ["N", 0.8333, 0.6667, 0.4146], ["N", 0.8333, 0.1667, 0.4146], ["Ga", 0.0, 0.5, 0.3732], ["Ga", 0.1667, 0.8333, 0.3732], ["Ga", 0.0, 0.0, 0.3732], ["Ga", 0.1667, 0.3333, 0.3732], ["Ga", 0.3333, 0.6667, 0.3732], ["Ga", 0.3333, 0.1667, 0.3732], ["Ga", 0.5, 0.5, 0.3732], ["Ga", 0.6667, 0.8333, 0.3732], ["Ga", 0.5, 0.0, 0.3732], ["Ga", 0.6667, 0.3333, 0.3732], ["Ga", 0.8333, 0.6667, 0.3732], ["Ga", 0.8333, 0.1667, 0.3732], ["N", 0.1667, 0.6667, 0.3597], ["N", 0.3333, 1.0, 0.3597], ["N", 0.1667, 0.1667, 0.3597], ["N", 0.3333, 0.5, 0.3597], ["N", 0.5, 0.8333, 0.3597], ["N", 0.5, 0.3333, 0.3597], ["N", 0.6667, 0.6667, 0.3597], ["N", 0.8333, 1.0, 0.3597], ["N", 0.6667, 0.1667, 0.3597], ["N", 0.8333, 0.5, 0.3597], ["N", 0.0, 0.8333, 0.3597], ["N", 1.0, 0.3333, 0.3597], ["H", 0.3333, 1.0, 0.3382], ["H", 0.1667, 0.1667, 0.3382], ["H", 0.3333, 0.5, 0.3382], ["H", 0.5, 0.8333, 0.3382], ["H", 0.6667, 0.6667, 0.3382], ["H", 0.6667, 0.1667, 0.3382], ["H", 0.8333, 0.5, 0.3382], ["H", 0.0, 0.8333, 0.3382], ["H", 1.0, 0.3333, 0.3382], ["Ga", 0.0012, 0.5022, 0.0028], ["Ga", 0.1669, 0.8325, 0.0005], ["Ga", 0.0017, 0.0, 0.0005], ["Ga", 0.166, 0.3333, 0.0025], ["Ga", 0.3367, 0.6652, 0.0009], ["Ga", 0.3343, 0.1697, 0.0024], ["Ga", 0.5026, 0.4996, 0.0006], ["Ga", 0.6736, 0.8325, 0.9982], ["Ga", 0.4952, 0.0036, 0.9975], ["Ga", 0.6756, 0.3322, 0.0001], ["Ga", 0.8343, 0.6651, 0.001], ["Ga", 0.835, 0.1615, 0.0016], ["N", 0.1711, 0.6665, 0.0141], ["N", 0.3309, 0.9996, 0.0142], ["N", 0.1651, 0.1678, 0.0145], ["N", 0.3341, 0.4991, 0.0143], ["N", 0.5033, 0.836, 0.0104], ["N", 0.5088, 0.3356, 0.0135], ["N", 0.6667, 0.6652, 0.014], ["N", 0.8337, 0.9947, 0.0151], ["N", 0.6663, 0.1609, 0.0133], ["N", 0.8354, 0.5006, 0.0146], ["N", 0.0023, 0.8318, 0.0144], ["N", 0.9997, 0.3349, 0.0143], ["Ga", 0.1676, 0.6672, 0.0553], ["Ga", 0.3333, 0.9995, 0.0549], ["Ga", 0.1657, 0.1659, 0.0554], ["Ga", 0.3339, 0.5002, 0.0553], ["Ga", 0.5018, 0.835, 0.0535], ["Ga", 0.5021, 0.3344, 0.0548], ["Ga", 0.6669, 0.6672, 0.0547], ["Ga", 0.8332, 0.9984, 0.0552], ["Ga", 0.6661, 0.1653, 0.0545], ["Ga", 0.833, 0.5003, 0.0554], ["Ga", 0.0004, 0.8332, 0.055], ["Ga", 0.9996, 0.3332, 0.0554], ["N", 0.0, 0.5, 0.0684], ["N", 0.1667, 0.8333, 0.0684], ["N", 0.0, 0.0, 0.0684], ["N", 0.1667, 0.3333, 0.0684], ["N", 0.3333, 0.6667, 0.0684], ["N", 0.3333, 0.1667, 0.0684], ["N", 0.5, 0.5, 0.0684], ["N", 0.6667, 0.8333, 0.0684], ["N", 0.5, 0.0, 0.0684], ["N", 0.6667, 0.3333, 0.0684], ["N", 0.8333, 0.6667, 0.0684], ["N", 0.8333, 0.1667, 0.0684], ["Ga", 0.0, 0.5, 0.1097], ["Ga", 0.1667, 0.8333, 0.1097], ["Ga", 0.0, 0.0, 0.1097], ["Ga", 0.1667, 0.3333, 0.1097], ["Ga", 0.3333, 0.6667, 0.1097], ["Ga", 0.3333, 0.1667, 0.1097], ["Ga", 0.5, 0.5, 0.1097], ["Ga", 0.6667, 0.8333, 0.1097], ["Ga", 0.5, 0.0, 0.1097], ["Ga", 0.6667, 0.3333, 0.1097], ["Ga", 0.8333, 0.6667, 0.1097], ["Ga", 0.8333, 0.1667, 0.1097], ["N", 0.1667, 0.6667, 0.1232], ["N", 0.3333, 1.0, 0.1232], ["N", 0.1667, 0.1667, 0.1232], ["N", 0.3333, 0.5, 0.1232], ["N", 0.5, 0.8333, 0.1232], ["N", 0.5, 0.3333, 0.1232], ["N", 0.6667, 0.6667, 0.1232], ["N", 0.8333, 1.0, 0.1232], ["N", 0.6667, 0.1667, 0.1232], ["N", 0.8333, 0.5, 0.1232], ["N", 0.0, 0.8333, 0.1232], ["N", 1.0, 0.3333, 0.1232], ["Ga", 0.1667, 0.6667, 0.1646], ["Ga", 0.3333, 1.0, 0.1646], ["Ga", 0.1667, 0.1667, 0.1646], ["Ga", 0.3333, 0.5, 0.1646], ["Ga", 0.5, 0.8333, 0.1646], ["Ga", 0.5, 0.3333, 0.1646], ["Ga", 0.6667, 0.6667, 0.1646], ["Ga", 0.8333, 1.0, 0.1646], ["Ga", 0.6667, 0.1667, 0.1646], ["Ga", 0.8333, 0.5, 0.1646], ["Ga", 0.0, 0.8333, 0.1646], ["Ga", 1.0, 0.3333, 0.1646], ["N", 0.0, 0.5, 0.1781], ["N", 0.1667, 0.8333, 0.1781], ["N", 0.0, 0.0, 0.1781], ["N", 0.1667, 0.3333, 0.1781], ["N", 0.3333, 0.6667, 0.1781], ["N", 0.3333, 0.1667, 0.1781], ["N", 0.5, 0.5, 0.1781], ["N", 0.6667, 0.8333, 0.1781], ["N", 0.5, 0.0, 0.1781], ["N", 0.6667, 0.3333, 0.1781], ["N", 0.8333, 0.6667, 0.1781], ["N", 0.8333, 0.1667, 0.1781], ["Ga", 0.0, 0.5, 0.2195], ["Ga", 0.1667, 0.8333, 0.2195], ["Ga", 0.0, 0.0, 0.2195], ["Ga", 0.1667, 0.3333, 0.2195], ["Ga", 0.3333, 0.6667, 0.2195], ["Ga", 0.3333, 0.1667, 0.2195], ["Ga", 0.5, 0.5, 0.2195], ["Ga", 0.6667, 0.8333, 0.2195], ["Ga", 0.5, 0.0, 0.2195], ["Ga", 0.6667, 0.3333, 0.2195], ["Ga", 0.8333, 0.6667, 0.2195], ["Ga", 0.8333, 0.1667, 0.2195], ["N", 0.1667, 0.6667, 0.233], ["N", 0.3333, 1.0, 0.233], ["N", 0.1667, 0.1667, 0.233], ["N", 0.3333, 0.5, 0.233], ["N", 0.5, 0.8333, 0.233], ["N", 0.5, 0.3333, 0.233], ["N", 0.6667, 0.6667, 0.233], ["N", 0.8333, 1.0, 0.233], ["N", 0.6667, 0.1667, 0.233], ["N", 0.8333, 0.5, 0.233], ["N", 0.0, 0.8333, 0.233], ["N", 1.0, 0.3333, 0.233], ["H", 0.3333, 1.0, 0.2545], ["H", 0.1667, 0.1667, 0.2545], ["H", 0.3333, 0.5, 0.2545], ["H", 0.5, 0.8333, 0.2545], ["H", 0.6667, 0.6667, 0.2545], ["H", 0.6667, 0.1667, 0.2545], ["H", 0.8333, 0.5, 0.2545], ["H", 0.0, 0.8333, 0.2545], ["H", 1.0, 0.3333, 0.2545], ["O", 0.4496, 0.3381, 0.8653], ["Ge", 0.963, 0.0187, 0.8542], ["Ge", 0.7808, 0.5399, 0.6529], ["O", 0.9706, 0.5297, 0.6524], ["Al", 0.2272, 0.9816, 0.861], ["O", 0.1123, 0.0467, 0.8747], ["O", 0.9814, 0.9839, 0.6349], ["O", 0.0753, 0.4451, 0.8125], ["O", 0.432, 0.9883, 0.7951], ["O", 0.5308, 0.18, 0.6785], ["O", 0.1889, 0.5136, 0.7587], ["O", 0.9547, 0.5211, 0.7631], ["O", 0.4681, 0.0289, 0.9601], ["Ge", 0.0907, 0.1455, 0.6555], ["Ge", 0.5388, 0.1745, 0.8876], ["O", 0.4164, 0.9431, 0.7185], ["Ge", 0.6705, 0.1285, 0.6543], ["O", 0.8864, 0.2857, 0.8654], ["Ge", 0.194, 0.595, 0.7931], ["Ge", 0.7997, 0.6977, 0.8237], ["O", 0.6754, 0.7016, 0.8008], ["Ge", 0.3876, 0.1102, 0.9431], ["O", 0.0129, 0.9684, 0.9626], ["O", 0.3345, 0.1991, 0.965], ["O", 0.7921, 0.1412, 0.6297], ["O", 0.9027, 0.7555, 0.7488], ["O", 0.1735, 0.3534, 0.9617], ["Ge", 0.1724, 0.6668, 0.9462], ["O", 0.4048, 0.0689, 0.866], ["O", 0.6098, 0.2713, 0.8149], ["Al", 0.3888, 0.4456, 0.8764], ["Ge", 0.0145, 0.2314, 0.9418], ["Ge", 0.9046, 0.0124, 0.7062], ["O", 0.9187, 0.8568, 0.914], ["O", 0.4801, 0.6751, 0.6777], ["O", 0.1647, 0.625, 0.911], ["O", 0.5164, 0.084, 0.6308], ["O", 0.2207, 0.3147, 0.7285], ["O", 0.6865, 0.494, 0.7674], ["Ge", 0.069, 0.8929, 0.7399], ["Ge", 0.5964, 0.1096, 0.8081], ["O", 0.4837, 0.5169, 0.9626], ["Ge", 0.3864, 0.1062, 0.6537], ["O", 0.8405, 0.6669, 0.9624], ["O", 0.2138, 0.3079, 0.7905], ["O", 0.8927, 0.851, 0.8421], ["Ge", 0.5746, 0.3812, 0.8377], ["Ge", 0.3587, 0.6181, 0.8434], ["Al", 0.8198, 0.8171, 0.6504], ["O", 0.9363, 0.2612, 0.752], ["O", 0.8418, 0.8662, 0.6856], ["O", 0.6874, 0.3878, 0.6325], ["O", 0.7713, 0.005, 0.7285], ["O", 0.1387, 0.8307, 0.8809], ["O", 0.3598, 0.6342, 0.8067], ["O", 0.28, 0.71, 0.8556], ["O", 0.3209, 0.1687, 0.6288], ["Ge", 0.5014, 0.5357, 0.6657], ["Ge", 0.0839, 0.0092, 0.9142], ["O", 0.8952, 0.1394, 0.9671], ["O", 0.13, 0.2821, 0.6332], ["Ge", 0.276, 0.4025, 0.759], ["O", 0.2474, 0.4231, 0.8501], ["O", 0.2319, 0.6916, 0.6802], ["O", 0.7108, 0.8328, 0.9603], ["O", 0.4491, 0.41, 0.6906], ["Ge", 0.8647, 0.4035, 0.94], ["O", 0.6409, 0.044, 0.838], ["Ge", 0.2521, 0.922, 0.7955], ["Ge", 0.7501, 0.1099, 0.8673], ["Ge", 0.1394, 0.6802, 0.8773], ["Ge", 0.8553, 0.8215, 0.9492], ["O", 0.7916, 0.2378, 0.6804], ["O", 0.7892, 0.4883, 0.6884], ["O", 0.9185, 0.6742, 0.8035], ["O", 0.328, 0.4499, 0.9102], ["O", 0.6663, 0.3247, 0.8679], ["O", 0.014, 0.5254, 0.962], ["Ge", 0.2683, 0.8473, 0.6971], ["Ge", 0.3368, 0.4859, 0.9451], ["O", 0.7109, 0.0993, 0.7838], ["O", 0.2742, 0.9473, 0.6686], ["O", 0.8391, 0.4767, 0.91], ["O", 0.1593, 0.5365, 0.6209], ["O", 0.8651, 0.6984, 0.6311], ["O", 0.4827, 0.4227, 0.8118], ["Ge", 0.1661, 0.6612, 0.6452], ["O", 0.451, 0.531, 0.76], ["O", 0.7225, 0.5501, 0.8457], ["O", 0.8352, 0.0182, 0.8759], ["O", 0.6562, 0.1974, 0.734], ["O", 0.6752, 0.8255, 0.6323], ["O", 0.3837, 0.7645, 0.6309], ["O", 0.0402, 0.0239, 0.7281], ["O", 0.9493, 0.3229, 0.9237], ["Ge", 0.0132, 0.4331, 0.7423], ["O", 0.4486, 0.4984, 0.631], ["O", 0.1875, 0.9734, 0.7675], ["O", 0.1882, 0.8119, 0.962], ["O", 0.9867, 0.5601, 0.8601], ["O", 0.9857, 0.1545, 0.683], ["O", 0.4859, 0.623, 0.8646], ["O", 0.2253, 0.152, 0.6772], ["Ge", 0.8655, 0.6114, 0.7691], ["O", 0.1931, 0.9615, 0.8255], ["Ge", 0.5273, 0.8066, 0.653], ["Ge", 0.7582, 0.1309, 0.7482], ["Ge", 0.4988, 0.1284, 0.7155], ["O", 0.6861, 0.6248, 0.6644], ["O", 0.0808, 0.1655, 0.9177], ["Ge", 0.5716, 0.5374, 0.7843], ["O", 0.0298, 0.4632, 0.7068], ["O", 0.3882, 0.1848, 0.7267], ["O", 0.5096, 0.2326, 0.9194], ["O", 0.3074, 0.6309, 0.9591], ["O", 0.14, 0.7843, 0.6283], ["O", 0.0142, 0.1571, 0.8304], ["O", 0.1218, 0.8012, 0.7178], ["Al", 0.3136, 0.2634, 0.7059], ["Ge", 0.849, 0.4159, 0.8757], ["O", 0.6444, 0.1002, 0.8959], ["Ge", 0.897, 0.4168, 0.6821], ["Ge", 0.1344, 0.326, 0.8207], ["O", 0.1801, 0.7396, 0.7897], ["O", 0.7356, 0.3211, 0.9642], ["O", 0.2403, 0.014, 0.9208], ["O", 0.5943, 0.9636, 0.6714]]}, "structure_after_r2scan": {"lattice_angstrom": [[9.567, 5.524, 0.0], [-9.567, 5.524, 0.0], [0.0, 0.0, 47.34]], "sites_fractional": [["Ga", 0.0219, 0.5096, 0.5914], ["Ga", 0.164, 0.8271, 0.5921], ["Ga", 0.0013, 0.005, 0.5936], ["Ga", 0.1677, 0.341, 0.5975], ["Ga", 0.3316, 0.6667, 0.5927], ["Ga", 0.3342, 0.1722, 0.5915], ["Ga", 0.4957, 0.5001, 0.5927], ["Ga", 0.6679, 0.8342, 0.5911], ["Ga", 0.5023, 0.0074, 0.5921], ["Ga", 0.6723, 0.3436, 0.5931], ["Ga", 0.8414, 0.6715, 0.5921], ["Ga", 0.833, 0.1689, 0.5916], ["N", 0.1757, 0.6759, 0.5752], ["N", 0.332, 0.0002, 0.5804], ["N", 0.1663, 0.1707, 0.58], ["N", 0.3331, 0.5003, 0.5783], ["N", 0.5049, 0.8401, 0.5793], ["N", 0.5043, 0.3379, 0.579], ["N", 0.6689, 0.6661, 0.5797], ["N", 0.8346, 0.001, 0.579], ["N", 0.6679, 0.1745, 0.5789], ["N", 0.8454, 0.5063, 0.5803], ["N", 0.0028, 0.8402, 0.5795], ["N", 0.0003, 0.3327, 0.5794], ["Ga", 0.168, 0.6676, 0.5361], ["Ga", 0.3327, 0.9993, 0.5383], ["Ga", 0.166, 0.168, 0.5388], ["Ga", 0.3321, 0.4992, 0.5381], ["Ga", 0.4998, 0.8336, 0.538], ["Ga", 0.5008, 0.3345, 0.538], ["Ga", 0.6662, 0.6657, 0.5381], ["Ga", 0.834, 0.0001, 0.5379], ["Ga", 0.6671, 0.1682, 0.5378], ["Ga", 0.8355, 0.5008, 0.5384], ["Ga", 0.0008, 0.8349, 0.5381], ["Ga", 0.0013, 0.3334, 0.5384], ["N", 0.0, 0.5, 0.5243], ["N", 0.1667, 0.8333, 0.5243], ["N", 0.0, 0.0, 0.5243], ["N", 0.1667, 0.3333, 0.5243], ["N", 0.3333, 0.6667, 0.5243], ["N", 0.3333, 0.1667, 0.5243], ["N", 0.5, 0.5, 0.5243], ["N", 0.6667, 0.8333, 0.5243], ["N", 0.5, 0.0, 0.5243], ["N", 0.6667, 0.3333, 0.5243], ["N", 0.8333, 0.6667, 0.5243], ["N", 0.8333, 0.1667, 0.5243], ["Ga", 0.0, 0.5, 0.483], ["Ga", 0.1667, 0.8333, 0.483], ["Ga", 0.0, 0.0, 0.483], ["Ga", 0.1667, 0.3333, 0.483], ["Ga", 0.3333, 0.6667, 0.483], ["Ga", 0.3333, 0.1667, 0.483], ["Ga", 0.5, 0.5, 0.483], ["Ga", 0.6667, 0.8333, 0.483], ["Ga", 0.5, 0.0, 0.483], ["Ga", 0.6667, 0.3333, 0.483], ["Ga", 0.8333, 0.6667, 0.483], ["Ga", 0.8333, 0.1667, 0.483], ["N", 0.1667, 0.6667, 0.4694], ["N", 0.3333, 1.0, 0.4694], ["N", 0.1667, 0.1667, 0.4694], ["N", 0.3333, 0.5, 0.4694], ["N", 0.5, 0.8333, 0.4694], ["N", 0.5, 0.3333, 0.4694], ["N", 0.6667, 0.6667, 0.4694], ["N", 0.8333, 1.0, 0.4694], ["N", 0.6667, 0.1667, 0.4694], ["N", 0.8333, 0.5, 0.4694], ["N", 0.0, 0.8333, 0.4694], ["N", 1.0, 0.3333, 0.4694], ["Ga", 0.1667, 0.6667, 0.4281], ["Ga", 0.3333, 1.0, 0.4281], ["Ga", 0.1667, 0.1667, 0.4281], ["Ga", 0.3333, 0.5, 0.4281], ["Ga", 0.5, 0.8333, 0.4281], ["Ga", 0.5, 0.3333, 0.4281], ["Ga", 0.6667, 0.6667, 0.4281], ["Ga", 0.8333, 1.0, 0.4281], ["Ga", 0.6667, 0.1667, 0.4281], ["Ga", 0.8333, 0.5, 0.4281], ["Ga", 0.0, 0.8333, 0.4281], ["Ga", 1.0, 0.3333, 0.4281], ["N", 0.0, 0.5, 0.4146], ["N", 0.1667, 0.8333, 0.4146], ["N", 0.0, 0.0, 0.4146], ["N", 0.1667, 0.3333, 0.4146], ["N", 0.3333, 0.6667, 0.4146], ["N", 0.3333, 0.1667, 0.4146], ["N", 0.5, 0.5, 0.4146], ["N", 0.6667, 0.8333, 0.4146], ["N", 0.5, 0.0, 0.4146], ["N", 0.6667, 0.3333, 0.4146], ["N", 0.8333, 0.6667, 0.4146], ["N", 0.8333, 0.1667, 0.4146], ["Ga", 0.0, 0.5, 0.3732], ["Ga", 0.1667, 0.8333, 0.3732], ["Ga", 0.0, 0.0, 0.3732], ["Ga", 0.1667, 0.3333, 0.3732], ["Ga", 0.3333, 0.6667, 0.3732], ["Ga", 0.3333, 0.1667, 0.3732], ["Ga", 0.5, 0.5, 0.3732], ["Ga", 0.6667, 0.8333, 0.3732], ["Ga", 0.5, 0.0, 0.3732], ["Ga", 0.6667, 0.3333, 0.3732], ["Ga", 0.8333, 0.6667, 0.3732], ["Ga", 0.8333, 0.1667, 0.3732], ["N", 0.1667, 0.6667, 0.3597], ["N", 0.3333, 1.0, 0.3597], ["N", 0.1667, 0.1667, 0.3597], ["N", 0.3333, 0.5, 0.3597], ["N", 0.5, 0.8333, 0.3597], ["N", 0.5, 0.3333, 0.3597], ["N", 0.6667, 0.6667, 0.3597], ["N", 0.8333, 1.0, 0.3597], ["N", 0.6667, 0.1667, 0.3597], ["N", 0.8333, 0.5, 0.3597], ["N", 0.0, 0.8333, 0.3597], ["N", 1.0, 0.3333, 0.3597], ["H", 0.3333, 1.0, 0.3382], ["H", 0.1667, 0.1667, 0.3382], ["H", 0.3333, 0.5, 0.3382], ["H", 0.5, 0.8333, 0.3382], ["H", 0.6667, 0.6667, 0.3382], ["H", 0.6667, 0.1667, 0.3382], ["H", 0.8333, 0.5, 0.3382], ["H", 0.0, 0.8333, 0.3382], ["H", 1.0, 0.3333, 0.3382], ["Ga", 0.9965, 0.4988, 0.0027], ["Ga", 0.1641, 0.8297, 0.0004], ["Ga", 0.999, 0.9962, 0.0004], ["Ga", 0.162, 0.3301, 0.0024], ["Ga", 0.3321, 0.6623, 0.0005], ["Ga", 0.3302, 0.167, 0.0021], ["Ga", 0.4987, 0.4978, 0.9999], ["Ga", 0.6682, 0.8307, 0.9982], ["Ga", 0.4912, 0.0016, 0.9968], ["Ga", 0.6708, 0.3297, 0.9999], ["Ga", 0.8304, 0.6626, 0.0008], ["Ga", 0.8308, 0.1583, 0.0015], ["N", 0.1671, 0.6632, 0.0139], ["N", 0.3279, 0.9974, 0.0141], ["N", 0.1615, 0.1651, 0.0145], ["N", 0.3303, 0.4968, 0.0139], ["N", 0.4984, 0.8338, 0.0103], ["N", 0.5043, 0.3334, 0.013], ["N", 0.6628, 0.663, 0.0138], ["N", 0.8314, 0.9928, 0.0147], ["N", 0.6626, 0.1586, 0.0131], ["N", 0.8316, 0.4981, 0.0145], ["N", 0.9994, 0.8292, 0.0141], ["N", 0.996, 0.3317, 0.014], ["Ga", 0.1672, 0.6669, 0.0552], ["Ga", 0.333, 0.9993, 0.0549], ["Ga", 0.1653, 0.1657, 0.0554], ["Ga", 0.3335, 0.5, 0.0552], ["Ga", 0.5009, 0.8347, 0.0535], ["Ga", 0.5015, 0.3342, 0.0546], ["Ga", 0.6663, 0.6667, 0.0546], ["Ga", 0.833, 0.9983, 0.0551], ["Ga", 0.6654, 0.165, 0.0544], ["Ga", 0.8324, 0.5001, 0.0554], ["Ga", 0.0001, 0.833, 0.0549], ["Ga", 0.9992, 0.3329, 0.0554], ["N", 0.0, 0.5, 0.0684], ["N", 0.1667, 0.8333, 0.0684], ["N", 0.0, 0.0, 0.0684], ["N", 0.1667, 0.3333, 0.0684], ["N", 0.3333, 0.6667, 0.0684], ["N", 0.3333, 0.1667, 0.0684], ["N", 0.5, 0.5, 0.0684], ["N", 0.6667, 0.8333, 0.0684], ["N", 0.5, 0.0, 0.0684], ["N", 0.6667, 0.3333, 0.0684], ["N", 0.8333, 0.6667, 0.0684], ["N", 0.8333, 0.1667, 0.0684], ["Ga", 0.0, 0.5, 0.1097], ["Ga", 0.1667, 0.8333, 0.1097], ["Ga", 0.0, 0.0, 0.1097], ["Ga", 0.1667, 0.3333, 0.1097], ["Ga", 0.3333, 0.6667, 0.1097], ["Ga", 0.3333, 0.1667, 0.1097], ["Ga", 0.5, 0.5, 0.1097], ["Ga", 0.6667, 0.8333, 0.1097], ["Ga", 0.5, 0.0, 0.1097], ["Ga", 0.6667, 0.3333, 0.1097], ["Ga", 0.8333, 0.6667, 0.1097], ["Ga", 0.8333, 0.1667, 0.1097], ["N", 0.1667, 0.6667, 0.1232], ["N", 0.3333, 1.0, 0.1232], ["N", 0.1667, 0.1667, 0.1232], ["N", 0.3333, 0.5, 0.1232], ["N", 0.5, 0.8333, 0.1232], ["N", 0.5, 0.3333, 0.1232], ["N", 0.6667, 0.6667, 0.1232], ["N", 0.8333, 1.0, 0.1232], ["N", 0.6667, 0.1667, 0.1232], ["N", 0.8333, 0.5, 0.1232], ["N", 0.0, 0.8333, 0.1232], ["N", 1.0, 0.3333, 0.1232], ["Ga", 0.1667, 0.6667, 0.1646], ["Ga", 0.3333, 1.0, 0.1646], ["Ga", 0.1667, 0.1667, 0.1646], ["Ga", 0.3333, 0.5, 0.1646], ["Ga", 0.5, 0.8333, 0.1646], ["Ga", 0.5, 0.3333, 0.1646], ["Ga", 0.6667, 0.6667, 0.1646], ["Ga", 0.8333, 1.0, 0.1646], ["Ga", 0.6667, 0.1667, 0.1646], ["Ga", 0.8333, 0.5, 0.1646], ["Ga", 0.0, 0.8333, 0.1646], ["Ga", 1.0, 0.3333, 0.1646], ["N", 0.0, 0.5, 0.1781], ["N", 0.1667, 0.8333, 0.1781], ["N", 0.0, 0.0, 0.1781], ["N", 0.1667, 0.3333, 0.1781], ["N", 0.3333, 0.6667, 0.1781], ["N", 0.3333, 0.1667, 0.1781], ["N", 0.5, 0.5, 0.1781], ["N", 0.6667, 0.8333, 0.1781], ["N", 0.5, 0.0, 0.1781], ["N", 0.6667, 0.3333, 0.1781], ["N", 0.8333, 0.6667, 0.1781], ["N", 0.8333, 0.1667, 0.1781], ["Ga", 0.0, 0.5, 0.2195], ["Ga", 0.1667, 0.8333, 0.2195], ["Ga", 0.0, 0.0, 0.2195], ["Ga", 0.1667, 0.3333, 0.2195], ["Ga", 0.3333, 0.6667, 0.2195], ["Ga", 0.3333, 0.1667, 0.2195], ["Ga", 0.5, 0.5, 0.2195], ["Ga", 0.6667, 0.8333, 0.2195], ["Ga", 0.5, 0.0, 0.2195], ["Ga", 0.6667, 0.3333, 0.2195], ["Ga", 0.8333, 0.6667, 0.2195], ["Ga", 0.8333, 0.1667, 0.2195], ["N", 0.1667, 0.6667, 0.233], ["N", 0.3333, 1.0, 0.233], ["N", 0.1667, 0.1667, 0.233], ["N", 0.3333, 0.5, 0.233], ["N", 0.5, 0.8333, 0.233], ["N", 0.5, 0.3333, 0.233], ["N", 0.6667, 0.6667, 0.233], ["N", 0.8333, 1.0, 0.233], ["N", 0.6667, 0.1667, 0.233], ["N", 0.8333, 0.5, 0.233], ["N", 0.0, 0.8333, 0.233], ["N", 1.0, 0.3333, 0.233], ["H", 0.3333, 1.0, 0.2545], ["H", 0.1667, 0.1667, 0.2545], ["H", 0.3333, 0.5, 0.2545], ["H", 0.5, 0.8333, 0.2545], ["H", 0.6667, 0.6667, 0.2545], ["H", 0.6667, 0.1667, 0.2545], ["H", 0.8333, 0.5, 0.2545], ["H", 0.0, 0.8333, 0.2545], ["H", 1.0, 0.3333, 0.2545], ["O", 0.4186, 0.3168, 0.8644], ["Ge", 0.929, 0.9956, 0.8543], ["Ge", 0.7418, 0.5271, 0.6531], ["O", 0.9877, 0.4742, 0.6481], ["Al", 0.1965, 0.9637, 0.8589], ["O", 0.0833, 0.029, 0.8737], ["O", 0.9615, 0.974, 0.6344], ["O", 0.0365, 0.4199, 0.813], ["O", 0.395, 0.9619, 0.7944], ["O", 0.4984, 0.187, 0.6814], ["O", 0.1502, 0.4877, 0.7595], ["O", 0.918, 0.4962, 0.7624], ["O", 0.4549, 0.0187, 0.9594], ["Ge", 0.0546, 0.1325, 0.6565], ["Ge", 0.507, 0.1554, 0.8863], ["O", 0.3754, 0.9351, 0.7153], ["Ge", 0.6814, 0.1171, 0.6533], ["O", 0.8534, 0.2601, 0.865], ["Ge", 0.1541, 0.5697, 0.7934], ["Ge", 0.765, 0.6774, 0.8226], ["O", 0.6398, 0.6803, 0.7998], ["Ge", 0.3676, 0.0941, 0.9426], ["O", 0.996, 0.9679, 0.9619], ["O", 0.3154, 0.1832, 0.9646], ["O", 0.8037, 0.1344, 0.6293], ["O", 0.8724, 0.7275, 0.7453], ["O", 0.1596, 0.3426, 0.9614], ["Ge", 0.159, 0.6588, 0.946], ["O", 0.3747, 0.0497, 0.8641], ["O", 0.5735, 0.2463, 0.8141], ["Al", 0.3619, 0.4277, 0.8756], ["Ge", 0.999, 0.2239, 0.9412], ["Ge", 0.8621, 0.9942, 0.7064], ["O", 0.8991, 0.8488, 0.9139], ["O", 0.4474, 0.6612, 0.6758], ["O", 0.1463, 0.6188, 0.9107], ["O", 0.5292, 0.087, 0.6315], ["O", 0.1744, 0.2922, 0.7291], ["O", 0.6519, 0.4751, 0.7657], ["Ge", 0.0314, 0.8764, 0.737], ["Ge", 0.5587, 0.0835, 0.8078], ["O", 0.4707, 0.5055, 0.9617], ["Ge", 0.3961, 0.106, 0.6519], ["O", 0.8323, 0.6646, 0.9622], ["O", 0.1768, 0.2848, 0.7912], ["O", 0.8611, 0.831, 0.8409], ["Ge", 0.5434, 0.3596, 0.8368], ["Ge", 0.3258, 0.5964, 0.8427], ["Al", 0.8073, 0.8178, 0.6499], ["O", 0.8936, 0.2353, 0.7506], ["O", 0.8109, 0.8497, 0.6854], ["O", 0.6767, 0.3801, 0.6321], ["O", 0.7222, 0.9832, 0.7269], ["O", 0.1063, 0.8128, 0.8785], ["O", 0.3214, 0.6087, 0.8061], ["O", 0.2479, 0.6892, 0.8548], ["O", 0.3334, 0.1826, 0.63], ["Ge", 0.4626, 0.5166, 0.665], ["Ge", 0.065, 0.9997, 0.9136], ["O", 0.8677, 0.1383, 0.9649], ["O", 0.1135, 0.2692, 0.6335], ["Ge", 0.2378, 0.378, 0.7595], ["O", 0.2147, 0.4018, 0.8502], ["O", 0.2068, 0.6848, 0.6797], ["O", 0.6934, 0.8246, 0.96], ["O", 0.387, 0.3884, 0.6889], ["Ge", 0.85, 0.3943, 0.9397], ["O", 0.6081, 0.0191, 0.8373], ["Ge", 0.2153, 0.8981, 0.7938], ["Ge", 0.715, 0.0848, 0.8669], ["Ge", 0.1103, 0.6632, 0.877], ["Ge", 0.8396, 0.8162, 0.9493], ["O", 0.7582, 0.239, 0.6802], ["O", 0.8224, 0.5167, 0.6839], ["O", 0.8839, 0.6568, 0.8018], ["O", 0.3096, 0.441, 0.9098], ["O", 0.6386, 0.3051, 0.8669], ["O", 0.0005, 0.5176, 0.9617], ["Ge", 0.2355, 0.8468, 0.6917], ["Ge", 0.323, 0.4762, 0.9448], ["O", 0.672, 0.0735, 0.7833], ["O", 0.2668, 0.938, 0.6601], ["O", 0.8128, 0.4575, 0.9095], ["O", 0.1822, 0.5331, 0.6179], ["O", 0.8322, 0.6852, 0.6321], ["O", 0.4502, 0.3992, 0.8109], ["Ge", 0.1594, 0.636, 0.6441], ["O", 0.4133, 0.5054, 0.7595], ["O", 0.6909, 0.529, 0.8442], ["O", 0.7985, 0.9914, 0.8757], ["O", 0.6142, 0.1799, 0.7352], ["O", 0.6588, 0.8145, 0.6318], ["O", 0.3751, 0.7735, 0.6302], ["O", 0.9875, 0.0044, 0.7309], ["O", 0.9412, 0.3216, 0.9226], ["Ge", 0.9775, 0.4081, 0.7418], ["O", 0.4353, 0.4911, 0.6291], ["O", 0.1558, 0.9434, 0.7641], ["O", 0.1771, 0.8054, 0.9617], ["O", 0.9592, 0.5367, 0.8602], ["O", 0.9336, 0.1332, 0.6818], ["O", 0.4575, 0.602, 0.8624], ["O", 0.1696, 0.1193, 0.6796], ["Ge", 0.8316, 0.5899, 0.7676], ["O", 0.1598, 0.9447, 0.8234], ["Ge", 0.5125, 0.7998, 0.6525], ["Ge", 0.7142, 0.1086, 0.7477], ["Ge", 0.4583, 0.1204, 0.7164], ["O", 0.6453, 0.595, 0.6682], ["O", 0.0616, 0.1564, 0.9164], ["Ge", 0.5366, 0.515, 0.7834], ["O", 0.0118, 0.4448, 0.707], ["O", 0.3488, 0.1765, 0.7286], ["O", 0.482, 0.2164, 0.918], ["O", 0.2943, 0.6218, 0.9585], ["O", 0.0955, 0.7286, 0.6255], ["O", 0.978, 0.1328, 0.8304], ["O", 0.0821, 0.8156, 0.708], ["Al", 0.2662, 0.2402, 0.706], ["Ge", 0.8205, 0.3927, 0.8757], ["O", 0.6084, 0.0766, 0.895], ["Ge", 0.8963, 0.4103, 0.6789], ["Ge", 0.0979, 0.3033, 0.8214], ["O", 0.1424, 0.7149, 0.7886], ["O", 0.7157, 0.3188, 0.963], ["O", 0.2191, 0.9991, 0.9199], ["O", 0.5932, 0.957, 0.6714]]}, "definitions": "The barrier for holes is the channel's valence edge less the insulator's, and that for electrons is the insulator's conduction edge less the channel's. By our own rule, the glass's valence edge passes over one filled level for every 20 anions, which in oxides usually puts it 0.2 to 0.7 eV under the highest, and with nitrogen can put it further. Its conduction edge passes over up to as many empty levels that are spread over fewer than ten atoms.", "run_times": ["r²SCAN and HSE06 on the channel's crystal (4 atoms): 11 s on 16 vCPUs (Intel Xeon).", "melt, quench and vibrations of the glass with PET-MAD, 6 runs (115 atoms): 907 to 3,920 s each on 4 vCPUs (AMD EPYC, Intel Xeon).", "r²SCAN relaxation of the glass in the DFT code, 6 runs (115 atoms): 128 to 476 s each on 16 vCPUs (AMD EPYC, Intel Xeon).", "levels of the glass in the DFT code, once with HSE06 and twice with dielectric-dependent PBE0, 6 runs (115 atoms): 392 to 1,211 s each on 16 vCPUs (AMD EPYC).", "melt and quench of the insulator on the channel with PET-MAD, 10 runs (295 atoms): 743 to 2,589 s each on 16 vCPUs (AMD EPYC, Intel Xeon).", "r²SCAN relaxation of the stack in the DFT code, 10 runs (385 atoms): 401 to 747 s each on 16 vCPUs (AMD EPYC)."]}